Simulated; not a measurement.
{"subject": "A step of wet etching: the Si–Si bond of SiH(OH)–Si on an edge of a ten-atom cage cut from silicon and capped with H, as on a (100) face, attacked in water by HF₂⁻ with NH₄⁺, with 3 further water molecules", "context": "The cluster is a free molecule that stands for one site of silicon, with no lattice to hold it. The etchant is met in buffered HF. Clusters and etchants are crossed systematically, so this needn't be a workable etch, and one step's rate isn't a film's etch rate.", "cluster_smiles": "O[SiH:1]1[SiH]2[SiH2][SiH]3[SiH2][SiH]([SiH2]2)[SiH2][SiH:2]1[SiH2]3", "etchant_smiles": "[F-:3].F.[NH4+]", "numbered_atoms": "1 is the centre, 2 leaves it, and 3 or an atom like it attacks. Protons on N, O, S and halogens are free to move, so the names are of the starting forms.", "total_charge": 0, "method": {"search": "A learned potential (OrbMol-v2), with a correction for the solvent that we fitted to DFT, searched at random for the complexes, intermediates and saddles, with protons passing directly or by way of the other molecules. It kept only paths on which the named etchant breaks the named bond, though a water may bind the centre too, and which leave the cluster's other bonds whole. So an attack by another of the molecules, on another bond or on a capping group may be faster. Most of that search ran on a quicker network that we taught to copy the potential, which then refined the lowest. All structures are closed shells, so no path by way of radicals, or of the solid's own electrons and holes, was searched.", "structures_and_vibrations": "B3LYP-D4 in PySCF, in a C-PCM continuum of water with SMD's radii (but at least 2 Å for metals), then converged the lowest candidates, followed each saddle downhill to both its ends by relaxations in short steps, and gave the vibrations, by differences of its forces. Its basis is def2-SVP on H to F, and def2-TZVP on heavier atoms without the main groups' f functions, with diffuse functions on N, chalcogens and halogens. Every structure, vibration and energy here is from DFT or beyond. ", "energies": "Final energies are single points by PySCF, in the def2-TZVPD basis with density fitting, in SMD's continuum of water at 25 °C, with SMD18's radii for Br and I and at least 2 Å for each metal. Elements past Kr have def2's scalar-relativistic core potentials, and there is no other relativity, no spin–orbit coupling and no counterpoise correction. The second continuum is C-PCM, with 1.2 times the van der Waals radii (1.32 Å for H, and at least 2.4 Å for metals) and no surface tensions. The values in a vacuum are on the same structures. There most ions with two or more negative charges don't bind their last electrons, which only the basis holds in. CCSD(T) is a composite estimate of its basis limit in a vacuum, with ωB97M-V's solvation energy added: Hartree–Fock in quadruple zeta, MP2's correlation extrapolated from triple and quadruple zeta (both by PySCF), and Psi4's DLPNO-CCSD(T) less its local MP2 in triple zeta, with its normal cut-offs, but for a tight one on pairs and looser ones on triples. The bases are jun-cc-pV(n+d)Z for H, B to F and Al to Cl, cc-pwCVnZ for the d block, and aug-cc-pwCVnZ less its highest diffuse shell for the heavier p block, with core potentials from Cu on. The d block's outer cores and the heavier p block's d shells are correlated, and other cores are frozen. On 14 small reactions of ours, the local approximation was 0.014 eV (0.6% of their mean size) from canonical CCSD(T) on average, and at most 0.04 eV (3%), and bound every complex a little too weakly.", "charges_and_bond_orders": "Charges, Wiberg's bond orders (both in intrinsic atomic orbitals) and frontier levels are ωB97M-V's in SMD. Atoms are numbered by their lines in that point's own structure, and angles are in degrees.", "free_energies": "A free energy adds to each method's energy the zero-point and thermal terms of a rigid rotor and harmonic oscillator, with Grimme's free-rotor entropy for soft modes, at 1 mol/L. Each state is the lowest arrangement that was found for it, with no symmetry number or entropy of conformers, so values are for one bond. Changes of conformer and of hydrogen bonds, the moves of protons away from an intermediate's centre or within the reactants' and products' complexes, and a metal's uptake of water are all taken to be fast.", "barriers_and_rates": "The barrier is the largest rise in free energy along the path, from the separate reactants, their complex, or any intermediate that is reached before that rise's top. B3LYP-D4, with estimated thermal terms, judges which minima off the path are so reached. But where such a minimum seemed deep enough to raise the barrier, and its way in lay within about 30 kJ/mol of that top, ωB97M-V at 25 °C settles it for all methods. Every method's barrier is along the path that is lowest by ωB97M-V, which needn't be its own lowest. Rates are Eyring's, with no tunnelling or recrossing. The continuum is that of pure water at 25 °C at every temperature, which is a rough stand-in for a hot or concentrated bath, and its own entropy is counted in the energy. Bringing molecules together costs a gas's entropy here, so a barrier from the separate reactants probably grows too fast with temperature, by roughly 15 kJ/mol in 100 K, and these rates give no reliable activation energy."}, "known_errors": "These calculations missed their check against measurements, in every method. On 31 measured rates of molecules in water, ωB97M-V's barriers are 13 kJ/mol (17%) off on average, which is over a hundredfold in rate. It orders 49 of 53 clearly different pairs of molecules' rates rightly, but its differences are about as far off as the measured ones are large. Against 19 etch rates of Si, Ge and their compounds, each taken as one site's barrier, it's 27 kJ/mol (30%) off, and orders only 16 of 21 clear pairs rightly, so it doesn't predict selectivities. Its 22 activation energies are 30 kJ/mol (51%) too low on average. No molecule tested an oxidation, fluoride's attack on Si, or any bond of Si or Ge but Si–O, and nothing tested HfO₂, ZrO₂, a low-k film or any III–V compound but AlN. For Si–Si and Si–H bonds, ωB97M-V's barriers are 4 kJ/mol (5%) off on average against five etch rates of silicon, in baths with no oxidant. In our own tests, three new searches in place of the one, with an earlier and less thorough way of following them up, moved 102 barriers by 4 kJ/mol (6%) on average, 13 of them by over 10, and by at most 26. Converging and vibrating the structures again in a triple-zeta basis on every atom moved 21 smaller cases' barriers by 1.2 kJ/mol (1.4%) on average, and by at most 4. The forces leave out the grid's response. Adding it, on a finer grid, moved 34 structures' free energies by 0.3 kJ/mol on average (0.4% of a typical barrier), and by at most 3.", "separate_reactants": {"about": "The zero of every level is the cluster alone at 1 mol/L, and the etchant together with its waters at 1 mol/L, each in the continuum. That leaves out the coming together of HF₂⁻ and NH₄⁺ from a dilute bath, whose free energy is +11 kJ/mol by ωB97M-V at 1 mol/L, from three waters round each.", "cluster": {"centre": "Si2", "centre's_charge": 0.74, "centre's_neighbours": [{"atoms": "Si2–Si10", "group": "SiH(Si)(Si), which leaves", "length_ang": 2.351, "bond_order": 0.94, "charge": -0.02}, {"atoms": "Si2–O1", "group": "OH", "length_ang": 1.675, "bond_order": 0.75, "charge": -0.9, "hydrogen_bonds_accepted": 0, "angle_from_the_leaving_atom": 111}, {"atoms": "Si2–Si3", "group": "SiH(Si)(Si)", "length_ang": 2.344, "bond_order": 0.97, "charge": 0.01, "angle_from_the_leaving_atom": 110}, {"atoms": "Si2–H13", "group": "H", "length_ang": 1.492, "bond_order": 0.9, "charge": -0.15, "angle_from_the_leaving_atom": 109}], "highest_filled_eV": -9.195, "lowest_empty_eV": 0.374}, "etchant_with_its_waters": {"molecules": "HF₂⁻ + NH₄⁺ + 3 H₂O", "highest_filled_eV": -11.541}}, "mechanism": "associative: the centre takes a new group, and the bond breaks afterwards", "lowest_path_found": [{"point": "the reactants' complex", "molecules": "Si₁₀H₁₆O + HF₂⁻ + NH₄⁺ + 3 H₂O", "free_energy_at_25_C_kJ_per_mol": {"ωB97M-V": 20.6, "PBE0-D3(BJ)": 14.9, "r²SCAN-D4": 17.8, "LC-ωPBE-D3(BJ)": 18.7, "ωB97M-V in C-PCM": 26.1}, "energy_without_thermal_terms_by_ωB97M-V_kJ_per_mol": -40.0, "centre": "Si2", "centre's_charge": 0.72, "centre's_neighbours": [{"atoms": "Si2–Si10", "group": "SiH(Si)(Si), which leaves", "length_ang": 2.345, "bond_order": 0.97, "charge": 0.01}, {"atoms": "Si2–O1", "group": "OH", "length_ang": 1.671, "bond_order": 0.74, "charge": -0.88, "hydrogen_bonds_accepted": 2, "angle_from_the_leaving_atom": 107}, {"atoms": "Si2–Si3", "group": "SiH(Si)(Si)", "length_ang": 2.35, "bond_order": 0.95, "charge": -0.01, "angle_from_the_leaving_atom": 111}, {"atoms": "Si2–H19", "group": "H", "length_ang": 1.492, "bond_order": 0.91, "charge": -0.14, "angle_from_the_leaving_atom": 110}]}, {"point": "saddle 1", "what": "Between the two ends of its descents, Si2–F12 forms, H34 moves from O17 to F13 and H44 moves from F12 to O17.", "unstable_mode_per_cm": "98i", "that_mode_mostly_changes": ["Si2–F12", "F13–H34", "F12–H44"], "free_energy_at_25_C_kJ_per_mol": {"ωB97M-V": 51.1, "PBE0-D3(BJ)": 56.5, "r²SCAN-D4": 51.7, "LC-ωPBE-D3(BJ)": 52.6, "ωB97M-V in C-PCM": 58.3}, "energy_without_thermal_terms_by_ωB97M-V_kJ_per_mol": -9.8, "centre": "Si2", "centre's_charge": 0.74, "centre's_neighbours": [{"atoms": "Si2–Si10", "group": "SiH(Si)(Si), which leaves", "length_ang": 2.35, "bond_order": 0.94, "charge": 0.0}, {"atoms": "Si2–O1", "group": "OH", "length_ang": 1.74, "bond_order": 0.61, "charge": -0.89, "hydrogen_bonds_accepted": 1, "angle_from_the_leaving_atom": 103}, {"atoms": "Si2–Si3", "group": "SiH(Si)(Si)", "length_ang": 2.35, "bond_order": 0.95, "charge": 0.03, "angle_from_the_leaving_atom": 111}, {"atoms": "Si2–F12", "group": "F", "length_ang": 2.307, "bond_order": 0.16, "charge": -0.67, "hydrogen_bonds_accepted": 1, "angle_from_the_leaving_atom": 82}, {"atoms": "Si2–H19", "group": "H", "length_ang": 1.475, "bond_order": 0.92, "charge": -0.13, "angle_from_the_leaving_atom": 120}], "other_changing_bonds": [{"atoms": "F12–H44", "length_ang": 1.369, "bond_order": 0.23}, {"atoms": "F13–H34", "length_ang": 1.235, "bond_order": 0.33}, {"atoms": "O17–H34", "length_ang": 1.127, "bond_order": 0.51}, {"atoms": "O17–H44", "length_ang": 1.055, "bond_order": 0.6}]}, {"point": "intermediate 1", "what": "an adduct", "molecules": "Si₁₀H₁₆OF⁻ + HF + NH₄⁺ + 3 H₂O", "free_energy_at_25_C_kJ_per_mol": {"ωB97M-V": 40.6, "PBE0-D3(BJ)": 39.3, "r²SCAN-D4": 33.7, "LC-ωPBE-D3(BJ)": 47.8, "ωB97M-V in C-PCM": 44.6}, "energy_without_thermal_terms_by_ωB97M-V_kJ_per_mol": -25.5, "centre": "Si2", "centre's_charge": 0.95, "centre's_neighbours": [{"atoms": "Si2–Si10", "group": "SiH(Si)(Si), which leaves", "length_ang": 2.491, "bond_order": 0.76, "charge": -0.14}, {"atoms": "Si2–O1", "group": "OH", "length_ang": 1.725, "bond_order": 0.65, "charge": -0.83, "hydrogen_bonds_accepted": 2, "angle_from_the_leaving_atom": 92}, {"atoms": "Si2–Si3", "group": "SiH(Si)(Si)", "length_ang": 2.363, "bond_order": 0.91, "charge": -0.03, "angle_from_the_leaving_atom": 97}, {"atoms": "Si2–F12", "group": "F", "length_ang": 1.804, "bond_order": 0.37, "charge": -0.64, "hydrogen_bonds_accepted": 1, "angle_from_the_leaving_atom": 173}, {"atoms": "Si2–H19", "group": "H", "length_ang": 1.495, "bond_order": 0.86, "charge": -0.19, "angle_from_the_leaving_atom": 88}]}, {"point": "saddle 2", "what": "Between the two ends of its descents, Si2–Si10 breaks.", "unstable_mode_per_cm": "49i", "that_mode_mostly_changes": ["Si2–Si10"], "free_energy_at_25_C_kJ_per_mol": {"ωB97M-V": 61.6, "PBE0-D3(BJ)": 66.6, "r²SCAN-D4": 62.7, "LC-ωPBE-D3(BJ)": 86.1, "ωB97M-V in C-PCM": 65.5}, "energy_without_thermal_terms_by_ωB97M-V_kJ_per_mol": 1.1, "centre": "Si2", "centre's_charge": 1.27, "centre's_neighbours": [{"atoms": "Si2–Si10", "group": "SiH(Si)(Si), which leaves", "length_ang": 3.615, "bond_order": 0.1, "charge": -0.42}, {"atoms": "Si2–O1", "group": "OH", "length_ang": 1.667, "bond_order": 0.7, "charge": -0.86, "hydrogen_bonds_accepted": 2, "angle_from_the_leaving_atom": 65}, {"atoms": "Si2–Si3", "group": "SiH(Si)(Si)", "length_ang": 2.344, "bond_order": 0.93, "charge": -0.05, "angle_from_the_leaving_atom": 85}, {"atoms": "Si2–F12", "group": "F", "length_ang": 1.65, "bond_order": 0.58, "charge": -0.57, "hydrogen_bonds_accepted": 1, "angle_from_the_leaving_atom": 165}, {"atoms": "Si2–H19", "group": "H", "length_ang": 1.48, "bond_order": 0.88, "charge": -0.18, "angle_from_the_leaving_atom": 81}]}, {"point": "intermediate 2", "what": "an intermediate with the bond broken and a new group on the centre", "molecules": "Si₁₀H₁₆OF⁻ + HF + NH₄⁺ + 3 H₂O", "free_energy_at_25_C_kJ_per_mol": {"ωB97M-V": 48.1, "PBE0-D3(BJ)": 51.5, "r²SCAN-D4": 43.4, "LC-ωPBE-D3(BJ)": 71.6, "ωB97M-V in C-PCM": 51.1}, "energy_without_thermal_terms_by_ωB97M-V_kJ_per_mol": -9.8, "centre": "Si2", "centre's_charge": 1.29, "centre's_neighbours": [{"atoms": "Si2–Si10", "group": "SiH(Si)(Si), which leaves", "length_ang": 4.228, "bond_order": 0, "charge": -0.38}, {"atoms": "Si2–O1", "group": "OH", "length_ang": 1.645, "bond_order": 0.77, "charge": -0.87, "hydrogen_bonds_accepted": 2, "angle_from_the_leaving_atom": 40}, {"atoms": "Si2–Si3", "group": "SiH(Si)(Si)", "length_ang": 2.342, "bond_order": 0.94, "charge": -0.06, "angle_from_the_leaving_atom": 79}, {"atoms": "Si2–F12", "group": "F", "length_ang": 1.635, "bond_order": 0.61, "charge": -0.59, "hydrogen_bonds_accepted": 0, "angle_from_the_leaving_atom": 103}, {"atoms": "Si2–H19", "group": "H", "length_ang": 1.482, "bond_order": 0.89, "charge": -0.17, "angle_from_the_leaving_atom": 143}], "imaginary_modes_counted_as_real_per_cm": ["11i"]}, {"point": "saddle 3", "what": "Between the two ends of its descents, H18 moves from O1 to Si10 and H34 moves from F13 to O16.", "unstable_mode_per_cm": "818i", "that_mode_mostly_changes": ["O1–H18", "Si10–H18"], "free_energy_at_25_C_kJ_per_mol": {"ωB97M-V": 55.4, "PBE0-D3(BJ)": 52.8, "r²SCAN-D4": 37.9, "LC-ωPBE-D3(BJ)": 72.3, "ωB97M-V in C-PCM": 57.6}, "energy_without_thermal_terms_by_ωB97M-V_kJ_per_mol": 5.6, "centre": "Si2", "centre's_charge": 1.29, "centre's_neighbours": [{"atoms": "Si2–Si10", "group": "SiH(Si)(Si), which leaves", "length_ang": 4.176, "bond_order": 0, "charge": -0.23}, {"atoms": "Si2–O1", "group": "OH", "length_ang": 1.623, "bond_order": 0.83, "charge": -0.93, "hydrogen_bonds_accepted": 2, "angle_from_the_leaving_atom": 38}, {"atoms": "Si2–Si3", "group": "SiH(Si)(Si)", "length_ang": 2.349, "bond_order": 0.92, "charge": -0.06, "angle_from_the_leaving_atom": 82}, {"atoms": "Si2–F12", "group": "F", "length_ang": 1.641, "bond_order": 0.59, "charge": -0.6, "hydrogen_bonds_accepted": 0, "angle_from_the_leaving_atom": 102}, {"atoms": "Si2–H19", "group": "H", "length_ang": 1.487, "bond_order": 0.88, "charge": -0.19, "angle_from_the_leaving_atom": 145}], "other_changing_bonds": [{"atoms": "O1–H18", "length_ang": 1.223, "bond_order": 0.4}, {"atoms": "Si10–H18", "length_ang": 1.859, "bond_order": 0.51}, {"atoms": "F13–H34", "length_ang": 1.089, "bond_order": 0.46}, {"atoms": "O16–H34", "length_ang": 1.273, "bond_order": 0.36}]}, {"point": "the products' complex", "molecules": "Si₁₀H₁₇OF + F⁻ + NH₄⁺ + 3 H₂O", "free_energy_at_25_C_kJ_per_mol": {"ωB97M-V": -60.7, "PBE0-D3(BJ)": -38.2, "r²SCAN-D4": -52.7, "LC-ωPBE-D3(BJ)": -45.8, "ωB97M-V in C-PCM": -56.3}, "energy_without_thermal_terms_by_ωB97M-V_kJ_per_mol": -120.6, "centre": "Si2", "centre's_charge": 1.3, "centre's_neighbours": [{"atoms": "Si2–Si10", "group": "SiH₂(Si)(Si), which leaves", "length_ang": 4.082, "bond_order": 0, "charge": 0.23}, {"atoms": "Si2–O1", "group": "OH", "length_ang": 1.629, "bond_order": 0.81, "charge": -0.91, "hydrogen_bonds_accepted": 1}, {"atoms": "Si2–Si3", "group": "SiH(Si)(Si)", "length_ang": 2.349, "bond_order": 0.93, "charge": -0.04}, {"atoms": "Si2–F12", "group": "F", "length_ang": 1.64, "bond_order": 0.6, "charge": -0.59, "hydrogen_bonds_accepted": 0}, {"atoms": "Si2–H19", "group": "H", "length_ang": 1.482, "bond_order": 0.88, "charge": -0.18}]}], "barrier": {"at_25_C_kJ_per_mol": {"ωB97M-V": 61.6, "PBE0-D3(BJ)": 66.6, "r²SCAN-D4": 62.7, "LC-ωPBE-D3(BJ)": 86.1, "ωB97M-V in C-PCM": 65.5}, "range_over_the_methods_kJ_per_mol": 24.5, "that_range_as_percent_of_ωB97M-V's_barrier": 40, "by_ωB97M-V_it_runs": "from the separate reactants to saddle 2", "its_parts_by_ωB97M-V_kJ_per_mol": {"energy_in_a_vacuum": 17.4, "the_continuum": -16.3, "zero_point_energy": 6.9, "thermal_enthalpy": -0.1, "minus_T_times_entropy": 53.7}, "the_same_rise_by_the_structures'_B3LYP-D4_kJ_per_mol": 85.2}, "rates": [{"celsius": 25, "barrier_by_ωB97M-V_kJ_per_mol": 61.6, "log10_of_the_rate_per_second_with_1_mol_per_L_of_etchant_with_its_parts_together": {"ωB97M-V": 2.0, "PBE0-D3(BJ)": 1.1, "r²SCAN-D4": 1.8, "LC-ωPBE-D3(BJ)": -2.3, "ωB97M-V in C-PCM": 1.3}}, {"celsius": 80, "barrier_by_ωB97M-V_kJ_per_mol": 72.4, "log10_of_the_rate_per_second_with_1_mol_per_L_of_etchant_with_its_parts_together": {"ωB97M-V": 2.2, "PBE0-D3(BJ)": 1.4, "r²SCAN-D4": 2.0, "LC-ωPBE-D3(BJ)": -1.5, "ωB97M-V in C-PCM": 1.6}}], "net_reaction": {"about": "That bond's reaction with the neutral reagent, between separate molecules in the continuum with no explicit water, each at 1 mol/L but for water, which is pure. Against eight measured equilibria, ωB97M-V's net reactions are 28 kJ/mol (109%) too favourable for the four in which HF replaces a borate's OH, and 6 (47%) off on average for the rest. Against the NBS tables (Wagman et al., J. Phys. Chem. Ref. Data 11, Suppl. 2, 1982), ωB97M-V in SMD hydrates a lone HF 14 kJ/mol (43%) too weakly, and a water 4 kJ/mol (16%) too strongly, which by itself makes the side with HF too high.", "smiles": "F + O[SiH]1[SiH]2[SiH2][SiH]3[SiH2][SiH]([SiH2]2)[SiH2][SiH]1[SiH2]3 >> O[SiH](F)[SiH]1[SiH2][SiH]2[SiH2][SiH2][SiH2][SiH]([SiH2]2)[SiH2]1", "free_energy_at_25_C_kJ_per_mol": {"ωB97M-V": -93.8, "PBE0-D3(BJ)": -69.3, "r²SCAN-D4": -87.3, "LC-ωPBE-D3(BJ)": -76.8, "CCSD(T)": -83.5, "ωB97M-V in C-PCM": -92.9}, "energy_without_thermal_terms_by_ωB97M-V_kJ_per_mol": -127.0}, "other_saddles_or_held_points": {"about": "These are the structures' own B3LYP-D4 energies, with no thermal terms, above the reactants' complex. None is on the paths above.", "list": [{"between": ["the reactants' complex", "an adduct"], "is_a_saddle": false, "energy_kJ_per_mol": 63.4, "changing_bonds_ang": ["Si–F 3.28"]}, {"between": ["intermediate 2", "an adduct"], "is_a_saddle": true, "energy_kJ_per_mol": 89.2, "changing_bonds_ang": ["O–H 1.36", "Si–Si 3.05", "F–H 1.03"]}]}, "starts_in_the_search": 9735, "series": ["A bond on an edge of a ten-atom cage cut from silicon and capped with H, as on a (100) face, in which what changes is the centre's groups", "SiH(OH)–Si on an edge of a ten-atom cage cut from silicon and capped with H, as on a (100) face with each etchant"], "structures_ang": {"the separate cluster": ["O -1.976 -3.058 0.695", "Si -0.884 -2.355 -0.363", "Si 1.015 -1.841 0.912", "Si 2.613 -0.806 -0.463", "Si 1.733 1.164 -1.385", "Si 1.101 2.618 0.346", "Si -0.516 1.591 1.704", "Si 0.389 -0.368 2.629", "Si -2.395 1.059 0.401", "Si -1.772 -0.402 -1.326", "Si -0.151 0.630 -2.676", "H -2.850 -3.300 0.350", "H -0.534 -3.320 -1.445", "H 1.585 -3.091 1.494", "H 3.022 -1.736 -1.552", "H 3.824 -0.490 0.345", "H 2.763 1.818 -2.243", "H 0.550 3.876 -0.231", "H 2.293 2.974 1.164", "H -0.912 2.523 2.800", "H 1.577 -0.027 3.460", "H -0.615 -1.022 3.514", "H -2.979 2.306 -0.166", "H -3.434 0.418 1.254", "H -2.968 -0.747 -2.151", "H -0.719 1.867 -3.280", "H 0.240 -0.282 -3.787"], "the reactants' complex": ["O -1.394 1.105 -0.420", "Si 0.103 1.808 -0.178", "Si 1.663 0.958 -1.717", "Si 1.733 -1.377 -1.490", "Si 2.338 -1.943 0.708", "Si 4.473 -1.067 1.141", "Si 4.439 1.269 0.914", "Si 3.794 1.834 -1.270", "Si 2.890 2.179 2.425", "Si 0.752 1.297 2.017", "Si 0.833 -1.035 2.265", "F -3.667 -1.291 -2.714", "F -5.679 -1.135 -1.597", "N -2.233 -1.654 -0.393", "O -4.739 -1.294 0.948", "O -2.508 1.093 -2.808", "O -3.436 1.148 1.532", "H -1.802 1.155 -1.339", "H -0.001 3.287 -0.346", "H 1.247 1.316 -3.105", "H 0.404 -1.960 -1.823", "H 2.729 -1.955 -2.434", "H 2.371 -3.428 0.851", "H 4.899 -1.431 2.522", "H 5.462 -1.649 0.190", "H 5.796 1.823 1.196", "H 3.778 3.316 -1.423", "H 4.776 1.285 -2.246", "H 2.864 3.662 2.289", "H 3.296 1.856 3.821", "H -0.227 1.879 2.980", "H 1.282 -1.382 3.642", "H -0.524 -1.617 2.071", "H -4.764 -1.205 -2.133", "H -3.009 -1.722 0.291", "H -1.761 -0.738 -0.276", "H -1.566 -2.420 -0.263", "H -2.650 -1.679 -1.347", "H -5.224 -1.261 0.093", "H -5.307 -1.783 1.562", "H -1.838 1.089 -3.508", "H -2.940 0.202 -2.851", "H -2.729 1.153 0.853", "H -3.925 0.315 1.369"], "saddle 1": ["O -0.400 0.169 -2.754", "Si -0.777 0.482 -1.085", "Si -0.391 2.786 -0.827", "Si 1.719 3.285 -1.742", "Si 3.383 2.048 -0.636", "Si 3.372 2.614 1.643", "Si 1.271 2.117 2.568", "Si -0.311 3.419 1.426", "Si 0.950 -0.195 2.342", "Si 0.845 -0.762 0.072", "Si 2.944 -0.251 -0.858", "F -1.625 0.737 1.045", "F -4.336 -1.777 -0.180", "N -2.398 -3.444 -1.080", "O -0.768 -2.496 -3.204", "O -1.413 -3.482 1.684", "O -2.936 -1.215 1.636", "H 0.456 0.453 -3.108", "H -2.157 -0.029 -1.179", "H -1.415 3.592 -1.560", "H 2.019 4.740 -1.616", "H 1.755 2.951 -3.195", "H 4.719 2.366 -1.224", "H 4.442 1.854 2.352", "H 3.678 4.064 1.799", "H 1.290 2.491 4.015", "H 0.172 4.833 1.502", "H -1.642 3.399 2.087", "H 2.151 -0.852 2.945", "H -0.220 -0.676 3.119", "H 0.626 -2.231 -0.092", "H 2.979 -0.613 -2.305", "H 4.027 -1.023 -0.185", "H -3.620 -1.459 0.775", "H -1.856 -3.560 -0.206", "H -3.196 -2.796 -0.868", "H -1.796 -3.061 -1.844", "H -2.765 -4.356 -1.369", "H -1.203 -2.628 -4.059", "H -0.626 -1.519 -3.132", "H -0.477 -3.440 1.937", "H -1.795 -4.177 2.244", "H -2.321 -1.988 1.729", "H -2.356 -0.369 1.388"], "intermediate 1": ["O 1.972 0.514 -0.711", "Si 1.223 -0.725 0.225", "Si -0.852 -0.320 1.282", "Si -2.403 0.905 0.009", "Si -3.107 -0.253 -1.903", "Si -4.119 -2.263 -1.238", "Si -2.586 -3.552 -0.017", "Si -1.914 -2.335 1.871", "Si -0.679 -3.926 -1.325", "Si 0.334 -1.864 -1.805", "Si -1.192 -0.717 -3.172", "F 2.071 0.040 1.621", "F 4.003 3.202 2.386", "N 4.413 1.572 0.169", "O 0.085 3.718 1.910", "O 1.957 2.235 3.066", "O 0.964 3.115 -0.588", "H 1.309 2.194 -0.592", "H 1.966 -1.981 0.549", "H -0.689 0.436 2.563", "H -3.580 1.207 0.875", "H -1.826 2.217 -0.402", "H -4.093 0.576 -2.659", "H -4.578 -3.022 -2.437", "H -5.325 -1.978 -0.409", "H -3.228 -4.834 0.404", "H -0.998 -3.172 2.700", "H -3.103 -2.027 2.718", "H -1.057 -4.688 -2.552", "H 0.255 -4.802 -0.555", "H 1.477 -2.213 -2.722", "H -0.613 0.584 -3.626", "H -1.580 -1.459 -4.408", "H 1.909 0.413 -1.672", "H 3.493 1.193 -0.159", "H 4.871 2.079 -0.597", "H 4.276 2.213 0.979", "H 5.016 0.792 0.454", "H -0.811 3.371 2.032", "H 1.210 2.790 2.693", "H 1.926 1.385 2.559", "H 3.060 2.783 2.719", "H 0.217 3.097 -1.206", "H 0.326 3.502 0.971"], "saddle 2": ["O 1.814 0.251 0.148", "Si 1.200 -0.619 1.432", "Si -1.126 -0.665 1.715", "Si -2.319 0.789 0.307", "Si -2.901 -0.136 -1.767", "Si -4.103 -2.097 -1.304", "Si -2.640 -3.674 -0.370", "Si -1.913 -2.883 1.714", "Si -0.782 -3.955 -1.774", "Si 0.484 -1.977 -1.841", "Si -1.008 -0.631 -3.067", "F 1.779 0.279 2.689", "F 4.205 3.486 1.990", "N 4.317 1.611 -0.059", "O 0.275 4.077 1.282", "O 2.068 3.070 2.955", "O 1.073 2.738 -0.950", "H 1.278 1.862 -0.559", "H 1.890 -1.920 1.578", "H -1.312 -0.158 3.112", "H -3.569 1.134 1.047", "H -1.551 2.053 0.149", "H -3.812 0.845 -2.436", "H -4.687 -2.646 -2.562", "H -5.242 -1.813 -0.383", "H -3.376 -4.953 -0.128", "H -0.831 -3.758 2.250", "H -3.037 -2.936 2.694", "H -1.303 -4.481 -3.079", "H 0.004 -5.091 -1.195", "H 1.424 -2.364 -2.973", "H -0.393 0.696 -3.396", "H -1.536 -1.134 -4.378", "H 1.601 -0.280 -0.668", "H 3.438 1.056 0.015", "H 4.349 2.076 -0.973", "H 4.337 2.329 0.697", "H 5.129 0.990 0.030", "H -0.625 3.782 1.488", "H 1.359 3.449 2.352", "H 1.931 2.104 2.944", "H 3.258 3.312 2.421", "H 0.353 2.564 -1.576", "H 0.501 3.620 0.430"], "intermediate 2": ["O 0.340 -0.421 -1.629", "Si -0.763 0.624 -2.259", "Si -2.146 1.615 -0.649", "Si -0.800 2.436 1.102", "Si -0.740 1.112 3.040", "Si -2.968 0.643 3.604", "Si -3.838 -0.842 2.012", "Si -3.984 0.267 -0.053", "Si -2.455 -2.731 1.830", "Si -0.370 -2.118 0.935", "Si 0.457 -0.892 2.764", "F -1.687 -0.201 -3.326", "F 3.470 -0.337 -4.275", "N 3.228 1.977 -2.745", "O 2.618 0.623 -0.345", "O 2.370 -1.838 -2.796", "O 3.797 -1.863 -0.499", "H 0.030 -1.021 -0.834", "H 0.001 1.593 -3.079", "H -2.706 2.807 -1.358", "H -1.339 3.778 1.467", "H 0.572 2.658 0.562", "H -0.140 1.971 4.108", "H -3.029 0.016 4.956", "H -3.775 1.896 3.665", "H -5.238 -1.206 2.393", "H -4.220 -0.712 -1.153", "H -5.167 1.176 -0.029", "H -2.462 -3.391 3.177", "H -3.187 -3.685 0.937", "H 0.387 -3.416 1.154", "H 0.441 -1.542 4.116", "H 1.884 -0.488 2.559", "H 2.986 -1.020 -3.621", "H 3.361 1.183 -3.406", "H 4.062 2.574 -2.741", "H 3.056 1.588 -1.789", "H 2.416 2.532 -3.037", "H 1.754 0.305 -0.685", "H 2.416 1.101 0.474", "H 2.938 -1.955 -1.986", "H 1.574 -1.358 -2.456", "H 3.447 -0.972 -0.263", "H 3.413 -2.467 0.156"], "saddle 3": ["O 0.361 -0.420 -1.569", "Si -0.740 0.575 -2.227", "Si -2.112 1.661 -0.659", "Si -0.822 2.480 1.134", "Si -0.762 1.141 3.064", "Si -2.964 0.538 3.598", "Si -3.792 -0.869 1.914", "Si -4.006 0.406 -0.044", "Si -2.373 -2.717 1.620", "Si -0.210 -2.056 0.973", "Si 0.528 -0.807 2.824", "F -1.712 -0.293 -3.224", "F 3.385 -0.481 -4.244", "N 3.218 1.888 -2.832", "O 2.580 0.668 -0.371", "O 2.290 -1.878 -2.686", "O 3.757 -1.821 -0.411", "H 0.050 -1.088 -0.593", "H -0.056 1.539 -3.129", "H -2.629 2.860 -1.388", "H -1.393 3.803 1.518", "H 0.562 2.737 0.640", "H -0.217 2.007 4.155", "H -2.988 -0.172 4.910", "H -3.827 1.747 3.734", "H -5.169 -1.319 2.283", "H -4.394 -0.461 -1.193", "H -5.120 1.379 0.157", "H -2.436 -3.506 2.890", "H -3.009 -3.585 0.581", "H 0.578 -3.342 1.095", "H 0.480 -1.499 4.151", "H 1.950 -0.376 2.652", "H 2.889 -1.138 -3.532", "H 3.325 1.058 -3.455", "H 4.068 2.461 -2.860", "H 3.041 1.551 -1.856", "H 2.421 2.452 -3.147", "H 1.716 0.332 -0.716", "H 2.365 1.186 0.419", "H 2.878 -1.976 -1.887", "H 1.513 -1.352 -2.341", "H 3.406 -0.919 -0.218", "H 3.373 -2.393 0.271"], "the products' complex": ["O -1.573 1.107 0.885", "Si -1.061 2.652 0.945", "Si 0.377 3.028 -0.873", "Si 2.662 3.259 -0.334", "Si 4.019 1.334 -0.428", "Si 3.345 -0.164 -2.103", "Si 1.072 -0.668 -1.803", "Si -0.065 1.296 -2.393", "Si 0.699 -1.487 0.368", "Si 1.661 -0.178 2.061", "Si 3.931 0.178 1.611", "F -2.359 3.626 0.710", "F -3.700 -2.094 1.556", "N -3.303 -0.628 -0.626", "O -2.573 -4.088 0.333", "O -2.276 -0.417 2.874", "O -2.237 -2.845 -2.096", "H 1.048 1.174 2.105", "H -0.584 3.017 2.300", "H -0.039 4.328 -1.477", "H 2.780 3.875 1.017", "H 3.211 4.237 -1.315", "H 5.414 1.796 -0.691", "H 4.183 -1.393 -2.015", "H 3.542 0.431 -3.454", "H 0.675 -1.743 -2.762", "H 0.408 1.688 -3.750", "H -1.535 1.078 -2.472", "H -0.743 -1.722 0.611", "H 1.383 -2.812 0.424", "H 1.439 -0.818 3.387", "H 4.665 -1.113 1.499", "H 4.560 0.982 2.696", "H -2.856 -1.098 2.414", "H -2.847 -1.275 -1.300", "H -2.640 0.103 -0.314", "H -4.122 -0.192 -1.059", "H -3.580 -1.191 0.225", "H -1.735 -4.281 0.779", "H -2.985 -3.344 0.858", "H -1.836 0.578 1.706", "H -2.845 0.012 3.531", "H -2.268 -3.363 -1.252", "H -1.310 -2.865 -2.377"]}, "run_times": ["search by a learned potential (OrbMol-v2) plus a model of solvation (44 atoms): 1,495 s on 32 vCPUs (Intel Xeon).", "convergence of saddles, with the descents to their ends, by B3LYP-D4 in C-PCM water, in PySCF, 6 runs (44 atoms): 2,881 to 6,572 s each on 32 vCPUs (AMD EPYC, Intel Xeon).", "relaxation of the lowest candidates by B3LYP-D4 in C-PCM water, in PySCF, 4 runs (44 atoms): 1,683 to 2,363 s each on 32 vCPUs (AMD EPYC).", "vibrations by B3LYP-D4 in C-PCM water, in PySCF, 23 runs (27 to 44 atoms): 805 to 2,933 s each on 32 vCPUs (AMD EPYC, Intel Xeon).", "def2-TZVPD single points in PySCF, in four functionals in SMD water, and in ωB97M-V also in C-PCM and a vacuum, 9 runs (44 atoms): 1,317 to 3,299 s each on 16 vCPUs (AMD EPYC, Intel Xeon).", "search by a learned potential (OrbMol-v2) plus a model of solvation, 3 runs (17 to 29 atoms): 56 to 483 s each on 16 vCPUs (AMD EPYC).", "relaxation of the lowest candidates by B3LYP-D4 in C-PCM water, in PySCF, 2 runs (27 to 29 atoms): 231 to 587 s each on 16 vCPUs (AMD EPYC).", "relaxation of the lowest candidates by B3LYP-D4 in C-PCM water, in PySCF, 2 runs (2 to 17 atoms): 12 to 150 s each on 4 vCPUs (AMD EPYC).", "vibrations by B3LYP-D4 in C-PCM water, in PySCF (17 atoms): 161 s on 16 vCPUs (AMD EPYC).", "search by a learned potential (OrbMol-v2) plus a model of solvation (2 atoms): 11 s on 4 vCPUs (AMD EPYC).", "vibrations by B3LYP-D4 in C-PCM water, in PySCF (2 atoms): 7 s on 4 vCPUs (AMD EPYC).", "def2-TZVPD single points in PySCF, in four functionals in SMD water, and in ωB97M-V also in C-PCM and a vacuum, 2 runs (27 to 29 atoms): 688 to 860 s each on 8 vCPUs (AMD EPYC).", "def2-TZVPD single points in PySCF, in four functionals in SMD water, and in ωB97M-V also in C-PCM and a vacuum, 2 runs (2 to 17 atoms): 11 to 171 s each on 4 vCPUs (AMD EPYC)."]}